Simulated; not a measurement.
{"formula": "EuAgAs", "space_group": "P6_3/mmc", "property": "optical response and colour of a metal", "method": {"name": "r²SCAN", "program": "dft", "known_error": "In our tests on 21 metals, its reflectance near 633 nm missed the measured one by 4 percentage points in the median, but by 19 to 28 in copper, TiN and AuAl₂, and in an earlier test by 38 in VN."}, "notes": ["The spectrum is that of independent particles, without local fields or spin–orbit coupling. The free electrons' damping isn't calculated, but taken as 0.1 eV. The transitions between bands are smeared by 0.1 eV, and their lifetimes, which would smooth peaks and dips, are left out.", "A reflectance is a flat surface's at normal incidence, and the colour is that of its mirror reflection in daylight. They and ε are means over polarisations. The film is free-standing and has that mean ε, and the sunlight is AM1.5G. The sphere is far smaller than the wavelength, and a value for a range is a mean over photon energy.", "r²SCAN puts the filled d bands of Ag too high, so any transitions from them begin too low, in a true metal by some tenths of an eV. These are the figures of the magnetic order that is given, and can change much with that order. The plasma energy and colour can be far off if the moments are false. r²SCAN misplaces the f levels of Eu, so the transitions from or to them are unreliable.", "The remaining notes are on the crystal's structure and ground state.", "r²SCAN can make the volume of a compound of divalent Eu 5% too small.", "r²SCAN can choose the wrong magnetic order in a metal."], "caution": "Some of these results are doubtful; see the notes after them.", "structure": {"cell": {"a": 4.515, "c": 8.039}, "sites": [["Eu", "2a", 0, 0, 0], ["Ag", "2c", "1/3", "2/3", 0.25], ["As", "2d", "1/3", "2/3", 0.75]], "relaxed_in": "r²SCAN", "starting_structure": "a measured one from the Crystallography Open Database"}, "values": {"unscreened_plasma_energy_of_free_electrons_eV": null, "polarisation_of_plasmon_and_onset": "none, as they are those of the mean ε", "lowest_plasmon_eV": null, "interband_onset_eV": null, "reflectance_percent": {"450 nm": 50, "550 nm": 43, "633 nm": 38, "650 nm": 37}, "permittivity_at_633_nm": {"ε1": 16, "ε2": 6.3}, "interband_ε2": {"0.5 eV": 15, "0.75 eV": 13, "1 eV": 8.2, "1.25 eV": 5.0, "1.5 eV": 4.0, "2 eV": 6.7, "3 eV": 16, "5 eV": 7.6}, "colour_CIELAB": {"L*": 72, "a*": -2, "b*": -7, "C*": 7}, "sunlight_absorbed_by_an_opaque_piece_percent": 62, "daylight_through_a_10_nm_film_percent": 31, "width_of_hyperbolic_range_eV": 0.0, "absorption_of_a_small_sphere_in_water_um2_per_um3": {"400 to 700 nm": 8.6, "700 to 1350 nm": 3.5}, "mean_interband_ε2_from_800_to_2500_nm": 8.9}, "ground_state": {"method": "r²SCAN", "program": "dft", "energy_above_hull_meV_per_atom": 0, "magnetic_order": "ferromagnetic"}, "notes_on_the_results": {"notes": ["In this method it is a semimetal, whose few free carriers depend on how the Fermi level is smeared. Their plasma energy comes out about 1.2 eV (1.4 across c and 0.7 along c), which is too rough to count as a value, and the plasmon gets none either.", "Up to 8 eV, the mean ε₂ of the transitions between bands has local peaks of 16 at 0.6 eV and 20 at 2.7 eV. It is already over 1 at 0.3 eV, the lowest energy that is looked at, so no onset is given.", "At 633 nm, depending on the polarisation, it reflects 39% across c and 35% along c, a contrast of 4 points.", "Between 0.5 and 5 eV, a small sphere of it in water absorbs with its most prominent peak at 1.00 eV, where its cross-section for each volume is 5.0 μm² per μm³ and ε is 6.4 + 8.4i for the polarisation that absorbs most. By 5 eV that cross-section has risen further, to 56. The sphere's plasmon needs ε₁ near −3.5 and a small ε₂.", "From 6.11 eV to 7.34 eV, ε₁ is negative for one polarisation and positive for another, and that is the widest of several such stretches. But to count as hyperbolic it has to be larger in size than ε₂ in both, and no such range is 0.05 eV wide. Within that stretch it comes nearest at 6.56 eV, where ε is −1.4 + 5.2i across c and 0.77 + 3.8i along c.", "The remaining notes are on the crystal's structure and ground state.", "r²SCAN puts europium's filled 4f states too high, which often closes a gap, and then makes its magnetic order unreliable. In that functional the crystal's electrons nearly fill whole bands, so the real one may well be a semiconductor."]}, "run_times": {"this_property": ["r²SCAN single point with independent-particle optics (6 atoms, 864 k-points, 65 empty bands, spin-polarised): 41 min on 4 vCPUs (AMD EPYC)."]}}